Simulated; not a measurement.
{"material": "amorphous Sc₀.₆Ta₀.₄O₁.₉ on GaN", "family": "amorphous insulators on GaN and silicon carbide", "design": {"channel": "GaN", "host": "Sc", "guest": "Ta", "share": 0.4, "nitrogen": 0}, "what": "one periodic stack of amorphous Sc₀.₆Ta₀.₄O₁.₉ and GaN(0001), with two interfaces", "formula": "Ga120Sc23Ta15H18N120O81", "method": "Quenched from the melt with the learned potential PET-MAD, and partly relaxed in r²SCAN with the channel's inner planes held. The barriers use this stack's line-up, HSE06 edges for the channel, and dielectric-dependent PBE0 edges for the vibrating glass. The channel is two mirrored halves, whose backs are capped with hydrogen and face each other across a gap.", "check_against_measurements": {"summary": "Barriers for holes were compared with 18 photoemission values from three groups, mostly of simple oxides on GaN. A change of insulator within one group's values was 0.63 eV off, against 1.03 eV for predicting no change, but among the metal oxides alone it was hardly better than predicting no change. Barriers for electrons failed the same check (1.6 eV off, no better than no change), and oxynitrides, the interface's own dipole and the other properties are unchecked.", "properties": {"barrier for holes": {"bar": "missed, with an error in a change of 0.63 eV, where 0.5 was allowed and predicting no change gives 1.03", "least_change_taken_as_resolved": "0.65 eV"}}, "failed": {"barrier for electrons": "an error in a change of 1.63 eV, against a bar of 0.50 and 1.60 for predicting no change"}}, "known_limit": "Against 12 measured cases on GaN and SiC, ten of this method's conduction edges were within about 0.8 eV, as often high as low. MgO's was about 3 eV too low, and that of an oxide of Al and Ti 1.5 eV too high. So a change in the barrier for electrons between insulators was no better than predicting none.", "caveats": ["By our own rule, a cell is partly crystallised if its cations' strongest Bragg peak is over half a perfect crystal's. Glassy ones have 0.15 to 0.4 of it, and some lie between.", "The hybrid's gaps of these glasses can miss those of real films by about 2 eV either way. Silica's is 9.9 eV against a measured 8.9 (Afanas'ev and Stesmans, 2000), and MgO's barriers on GaN are 2.3 eV for holes and 0.1 for electrons, against a measured 1.2 and 2.8 (Supardan and colleagues, 2019)."], "quench_ps": 13.8, "partly_crystallised": false, "strongest_bragg_peak_of_the_cations": 0.312, "barriers_ev": {"electrons": 1.46, "holes": 1.159}, "r2scan_gap_at_one_k_point_ev": 2.125, "largest_force_left_ev_angstrom": 0.106, "structure_from_learned_potential": {"lattice_angstrom": [[9.567, 5.524, 0.0], [-9.567, 5.524, 0.0], [0.0, 0.0, 46.705]], "sites_fractional": [["Ga", 0.9986, 0.5033, 0.601], ["Ga", 0.1686, 0.8353, 0.5964], ["Ga", 0.0015, 0.0062, 0.599], ["Ga", 0.1694, 0.3436, 0.5985], ["Ga", 0.3347, 0.669, 0.6021], ["Ga", 0.3314, 0.1699, 0.6005], ["Ga", 0.4959, 0.4994, 0.6029], ["Ga", 0.668, 0.8413, 0.6028], ["Ga", 0.4958, 0.0065, 0.6004], ["Ga", 0.6654, 0.3383, 0.6038], ["Ga", 0.8345, 0.6744, 0.6015], ["Ga", 0.8358, 0.1745, 0.6025], ["N", 0.168, 0.665, 0.5866], ["N", 0.3326, 0.0062, 0.5853], ["N", 0.1684, 0.1743, 0.5866], ["N", 0.3379, 0.5065, 0.5864], ["N", 0.4999, 0.8384, 0.5884], ["N", 0.5007, 0.3364, 0.5882], ["N", 0.6635, 0.6699, 0.5895], ["N", 0.8322, 0.0063, 0.5872], ["N", 0.668, 0.1731, 0.5887], ["N", 0.83, 0.5043, 0.5879], ["N", 0.0002, 0.8382, 0.5859], ["N", 0.9993, 0.3382, 0.5866], ["Ga", 0.1671, 0.6651, 0.5449], ["Ga", 0.334, 0.0015, 0.5442], ["Ga", 0.1673, 0.1676, 0.5448], ["Ga", 0.3347, 0.5013, 0.545], ["Ga", 0.5, 0.8336, 0.546], ["Ga", 0.5008, 0.3341, 0.5459], ["Ga", 0.6658, 0.667, 0.5463], ["Ga", 0.8324, 0.0009, 0.5455], ["Ga", 0.6674, 0.1681, 0.5461], ["Ga", 0.8324, 0.5002, 0.5459], ["Ga", 0.9993, 0.8336, 0.5445], ["Ga", 0.9993, 0.3336, 0.545], ["N", 0.0, 0.5, 0.5314], ["N", 0.1667, 0.8333, 0.5314], ["N", 0.0, 0.0, 0.5314], ["N", 0.1667, 0.3333, 0.5314], ["N", 0.3333, 0.6667, 0.5314], ["N", 0.3333, 0.1667, 0.5314], ["N", 0.5, 0.5, 0.5314], ["N", 0.6667, 0.8333, 0.5314], ["N", 0.5, 0.0, 0.5314], ["N", 0.6667, 0.3333, 0.5314], ["N", 0.8333, 0.6667, 0.5314], ["N", 0.8333, 0.1667, 0.5314], ["Ga", 0.0, 0.5, 0.4895], ["Ga", 0.1667, 0.8333, 0.4895], ["Ga", 0.0, 0.0, 0.4895], ["Ga", 0.1667, 0.3333, 0.4895], ["Ga", 0.3333, 0.6667, 0.4895], ["Ga", 0.3333, 0.1667, 0.4895], ["Ga", 0.5, 0.5, 0.4895], ["Ga", 0.6667, 0.8333, 0.4895], ["Ga", 0.5, 0.0, 0.4895], ["Ga", 0.6667, 0.3333, 0.4895], ["Ga", 0.8333, 0.6667, 0.4895], ["Ga", 0.8333, 0.1667, 0.4895], ["N", 0.1667, 0.6667, 0.4758], ["N", 0.3333, 1.0, 0.4758], ["N", 0.1667, 0.1667, 0.4758], ["N", 0.3333, 0.5, 0.4758], ["N", 0.5, 0.8333, 0.4758], ["N", 0.5, 0.3333, 0.4758], ["N", 0.6667, 0.6667, 0.4758], ["N", 0.8333, 1.0, 0.4758], ["N", 0.6667, 0.1667, 0.4758], ["N", 0.8333, 0.5, 0.4758], ["N", 0.0, 0.8333, 0.4758], ["N", 1.0, 0.3333, 0.4758], ["Ga", 0.1667, 0.6667, 0.4339], ["Ga", 0.3333, 1.0, 0.4339], ["Ga", 0.1667, 0.1667, 0.4339], ["Ga", 0.3333, 0.5, 0.4339], ["Ga", 0.5, 0.8333, 0.4339], ["Ga", 0.5, 0.3333, 0.4339], ["Ga", 0.6667, 0.6667, 0.4339], ["Ga", 0.8333, 1.0, 0.4339], ["Ga", 0.6667, 0.1667, 0.4339], ["Ga", 0.8333, 0.5, 0.4339], ["Ga", 0.0, 0.8333, 0.4339], ["Ga", 1.0, 0.3333, 0.4339], ["N", 0.0, 0.5, 0.4202], ["N", 0.1667, 0.8333, 0.4202], ["N", 0.0, 0.0, 0.4202], ["N", 0.1667, 0.3333, 0.4202], ["N", 0.3333, 0.6667, 0.4202], ["N", 0.3333, 0.1667, 0.4202], ["N", 0.5, 0.5, 0.4202], ["N", 0.6667, 0.8333, 0.4202], ["N", 0.5, 0.0, 0.4202], ["N", 0.6667, 0.3333, 0.4202], ["N", 0.8333, 0.6667, 0.4202], ["N", 0.8333, 0.1667, 0.4202], ["Ga", 0.0, 0.5, 0.3783], ["Ga", 0.1667, 0.8333, 0.3783], ["Ga", 0.0, 0.0, 0.3783], ["Ga", 0.1667, 0.3333, 0.3783], ["Ga", 0.3333, 0.6667, 0.3783], ["Ga", 0.3333, 0.1667, 0.3783], ["Ga", 0.5, 0.5, 0.3783], ["Ga", 0.6667, 0.8333, 0.3783], ["Ga", 0.5, 0.0, 0.3783], ["Ga", 0.6667, 0.3333, 0.3783], ["Ga", 0.8333, 0.6667, 0.3783], ["Ga", 0.8333, 0.1667, 0.3783], ["N", 0.1667, 0.6667, 0.3646], ["N", 0.3333, 1.0, 0.3646], ["N", 0.1667, 0.1667, 0.3646], ["N", 0.3333, 0.5, 0.3646], ["N", 0.5, 0.8333, 0.3646], ["N", 0.5, 0.3333, 0.3646], ["N", 0.6667, 0.6667, 0.3646], ["N", 0.8333, 1.0, 0.3646], ["N", 0.6667, 0.1667, 0.3646], ["N", 0.8333, 0.5, 0.3646], ["N", 0.0, 0.8333, 0.3646], ["N", 1.0, 0.3333, 0.3646], ["H", 0.3333, 1.0, 0.3428], ["H", 0.1667, 0.1667, 0.3428], ["H", 0.3333, 0.5, 0.3428], ["H", 0.5, 0.8333, 0.3428], ["H", 0.6667, 0.6667, 0.3428], ["H", 0.6667, 0.1667, 0.3428], ["H", 0.8333, 0.5, 0.3428], ["H", 0.0, 0.8333, 0.3428], ["H", 1.0, 0.3333, 0.3428], ["Ga", 0.9982, 0.4963, 0.0018], ["Ga", 0.1647, 0.8292, 0.0007], ["Ga", 0.0018, 0.9982, 0.0007], ["Ga", 0.1642, 0.3294, 0.9995], ["Ga", 0.329, 0.6632, 0.0006], ["Ga", 0.3315, 0.1632, 0.9989], ["Ga", 0.5007, 0.4943, 0.0024], ["Ga", 0.6635, 0.8284, 0.0006], ["Ga", 0.5001, 0.9997, 0.9993], ["Ga", 0.6638, 0.3277, 0.9988], ["Ga", 0.8333, 0.6644, 0.0027], ["Ga", 0.8316, 0.1641, 0.9986], ["N", 0.167, 0.6648, 0.0145], ["N", 0.3316, 0.9971, 0.0133], ["N", 0.167, 0.1645, 0.0141], ["N", 0.3335, 0.4992, 0.0132], ["N", 0.4966, 0.8304, 0.0131], ["N", 0.498, 0.3277, 0.0138], ["N", 0.665, 0.6636, 0.0146], ["N", 0.8315, 0.9951, 0.0126], ["N", 0.6652, 0.1642, 0.0139], ["N", 0.8295, 0.4945, 0.0137], ["N", 0.0012, 0.8319, 0.015], ["N", 0.9982, 0.3293, 0.0137], ["Ga", 0.1671, 0.667, 0.0561], ["Ga", 0.3334, 0.0001, 0.0552], ["Ga", 0.1673, 0.1665, 0.0555], ["Ga", 0.3328, 0.4997, 0.0555], ["Ga", 0.4994, 0.8335, 0.0554], ["Ga", 0.4998, 0.3317, 0.0556], ["Ga", 0.6666, 0.6667, 0.0562], ["Ga", 0.8335, 0.9999, 0.0551], ["Ga", 0.6666, 0.1666, 0.0552], ["Ga", 0.8322, 0.4984, 0.0557], ["Ga", 0.001, 0.834, 0.0562], ["Ga", 0.9996, 0.3321, 0.0554], ["N", 0.0, 0.5, 0.0693], ["N", 0.1667, 0.8333, 0.0693], ["N", 0.0, 0.0, 0.0693], ["N", 0.1667, 0.3333, 0.0693], ["N", 0.3333, 0.6667, 0.0693], ["N", 0.3333, 0.1667, 0.0693], ["N", 0.5, 0.5, 0.0693], ["N", 0.6667, 0.8333, 0.0693], ["N", 0.5, 0.0, 0.0693], ["N", 0.6667, 0.3333, 0.0693], ["N", 0.8333, 0.6667, 0.0693], ["N", 0.8333, 0.1667, 0.0693], ["Ga", 0.0, 0.5, 0.1112], ["Ga", 0.1667, 0.8333, 0.1112], ["Ga", 0.0, 0.0, 0.1112], ["Ga", 0.1667, 0.3333, 0.1112], ["Ga", 0.3333, 0.6667, 0.1112], ["Ga", 0.3333, 0.1667, 0.1112], ["Ga", 0.5, 0.5, 0.1112], ["Ga", 0.6667, 0.8333, 0.1112], ["Ga", 0.5, 0.0, 0.1112], ["Ga", 0.6667, 0.3333, 0.1112], ["Ga", 0.8333, 0.6667, 0.1112], ["Ga", 0.8333, 0.1667, 0.1112], ["N", 0.1667, 0.6667, 0.1249], ["N", 0.3333, 1.0, 0.1249], ["N", 0.1667, 0.1667, 0.1249], ["N", 0.3333, 0.5, 0.1249], ["N", 0.5, 0.8333, 0.1249], ["N", 0.5, 0.3333, 0.1249], ["N", 0.6667, 0.6667, 0.1249], ["N", 0.8333, 1.0, 0.1249], ["N", 0.6667, 0.1667, 0.1249], ["N", 0.8333, 0.5, 0.1249], ["N", 0.0, 0.8333, 0.1249], ["N", 1.0, 0.3333, 0.1249], ["Ga", 0.1667, 0.6667, 0.1668], ["Ga", 0.3333, 1.0, 0.1668], ["Ga", 0.1667, 0.1667, 0.1668], ["Ga", 0.3333, 0.5, 0.1668], ["Ga", 0.5, 0.8333, 0.1668], ["Ga", 0.5, 0.3333, 0.1668], ["Ga", 0.6667, 0.6667, 0.1668], ["Ga", 0.8333, 1.0, 0.1668], ["Ga", 0.6667, 0.1667, 0.1668], ["Ga", 0.8333, 0.5, 0.1668], ["Ga", 0.0, 0.8333, 0.1668], ["Ga", 1.0, 0.3333, 0.1668], ["N", 0.0, 0.5, 0.1805], ["N", 0.1667, 0.8333, 0.1805], ["N", 0.0, 0.0, 0.1805], ["N", 0.1667, 0.3333, 0.1805], ["N", 0.3333, 0.6667, 0.1805], ["N", 0.3333, 0.1667, 0.1805], ["N", 0.5, 0.5, 0.1805], ["N", 0.6667, 0.8333, 0.1805], ["N", 0.5, 0.0, 0.1805], ["N", 0.6667, 0.3333, 0.1805], ["N", 0.8333, 0.6667, 0.1805], ["N", 0.8333, 0.1667, 0.1805], ["Ga", 0.0, 0.5, 0.2224], ["Ga", 0.1667, 0.8333, 0.2224], ["Ga", 0.0, 0.0, 0.2224], ["Ga", 0.1667, 0.3333, 0.2224], ["Ga", 0.3333, 0.6667, 0.2224], ["Ga", 0.3333, 0.1667, 0.2224], ["Ga", 0.5, 0.5, 0.2224], ["Ga", 0.6667, 0.8333, 0.2224], ["Ga", 0.5, 0.0, 0.2224], ["Ga", 0.6667, 0.3333, 0.2224], ["Ga", 0.8333, 0.6667, 0.2224], ["Ga", 0.8333, 0.1667, 0.2224], ["N", 0.1667, 0.6667, 0.2361], ["N", 0.3333, 1.0, 0.2361], ["N", 0.1667, 0.1667, 0.2361], ["N", 0.3333, 0.5, 0.2361], ["N", 0.5, 0.8333, 0.2361], ["N", 0.5, 0.3333, 0.2361], ["N", 0.6667, 0.6667, 0.2361], ["N", 0.8333, 1.0, 0.2361], ["N", 0.6667, 0.1667, 0.2361], ["N", 0.8333, 0.5, 0.2361], ["N", 0.0, 0.8333, 0.2361], ["N", 1.0, 0.3333, 0.2361], ["H", 0.3333, 1.0, 0.258], ["H", 0.1667, 0.1667, 0.258], ["H", 0.3333, 0.5, 0.258], ["H", 0.5, 0.8333, 0.258], ["H", 0.6667, 0.6667, 0.258], ["H", 0.6667, 0.1667, 0.258], ["H", 0.8333, 0.5, 0.258], ["H", 0.0, 0.8333, 0.258], ["H", 1.0, 0.3333, 0.258], ["O", 0.6569, 0.0859, 0.6926], ["Sc", 0.0118, 0.6985, 0.6594], ["O", 0.6776, 0.1189, 0.7495], ["Sc", 0.9145, 0.9714, 0.8821], ["O", 0.7251, 0.8327, 0.864], ["O", 0.2021, 0.3011, 0.6863], ["O", 0.0713, 0.4829, 0.9081], ["O", 0.9476, 0.1248, 0.8097], ["O", 0.4115, 0.6818, 0.7441], ["O", 0.6107, 0.9982, 0.901], ["O", 0.1115, 0.4619, 0.7525], ["O", 0.3189, 0.6421, 0.9557], ["O", 0.575, 0.9508, 0.8446], ["O", 0.8525, 0.8245, 0.9124], ["Sc", 0.3371, 0.9894, 0.9364], ["O", 0.0289, 0.9952, 0.961], ["O", 0.1309, 0.4201, 0.8069], ["Ta", 0.999, 0.5192, 0.7247], ["O", 0.6897, 0.8767, 0.7343], ["Sc", 0.8054, 0.0855, 0.7202], ["O", 0.9958, 0.6748, 0.9175], ["O", 0.4259, 0.9214, 0.736], ["O", 0.2736, 0.8077, 0.9107], ["O", 0.0229, 0.1626, 0.9058], ["O", 0.8019, 0.2851, 0.8998], ["Ta", 0.3764, 0.8405, 0.8242], ["Sc", 0.7595, 0.9544, 0.8231], ["O", 0.1758, 0.3696, 0.6381], ["O", 0.71, 0.7812, 0.8012], ["Ta", 0.3334, 0.7526, 0.7139], ["O", 0.6865, 0.8717, 0.6427], ["O", 0.4031, 0.5015, 0.789], ["Sc", 0.1243, 0.3388, 0.7204], ["O", 0.51, 0.4928, 0.9613], ["O", 0.4971, 0.1675, 0.913], ["O", 0.8516, 0.6978, 0.9643], ["Ta", 0.3241, 0.4939, 0.6653], ["O", 0.354, 0.7098, 0.8558], ["O", 0.1505, 0.381, 0.8652], ["Sc", 0.6696, 0.1438, 0.9353], ["O", 0.7911, 0.5516, 0.8572], ["O", 0.6172, 0.592, 0.7501], ["O", 0.3564, 0.6475, 0.6415], ["O", 0.6883, 0.4886, 0.796], ["O", 0.3982, 0.129, 0.6911], ["O", 0.662, 0.3427, 0.6448], ["Ta", 0.158, 0.8523, 0.8777], ["Sc", 0.2858, 0.5849, 0.7807], ["Sc", 0.7966, 0.435, 0.8244], ["O", 0.3434, 0.8627, 0.6819], ["O", 0.978, 0.5124, 0.64], ["Sc", 0.0256, 0.1891, 0.6596], ["O", 0.4571, 0.7704, 0.7973], ["O", 0.4983, 0.76, 0.6928], ["O", 0.3257, 0.1542, 0.6405], ["O", 0.6121, 0.7793, 0.9617], ["O", 0.9313, 0.4074, 0.8539], ["O", 0.8076, 0.1544, 0.9607], ["Sc", 0.8521, 0.873, 0.664], ["O", 0.1065, 0.8993, 0.679], ["Ta", 0.5979, 0.6833, 0.7166], ["O", 0.4703, 0.0069, 0.6393], ["Ta", 0.1397, 0.6353, 0.9335], ["Ta", 0.9782, 0.8274, 0.9391], ["O", 0.174, 0.3196, 0.9614], ["Ta", 0.6205, 0.1604, 0.7896], ["O", 0.9451, 0.3293, 0.7055], ["O", 0.6445, 0.2358, 0.8299], ["O", 0.6657, 0.4779, 0.9071], ["O", 0.2267, 0.5463, 0.6974], ["O", 0.4645, 0.5065, 0.6957], ["O", 0.4422, 0.0073, 0.7989], ["Sc", 0.8838, 0.5052, 0.8882], ["Sc", 0.5377, 0.8226, 0.8785], ["O", 0.6432, 0.3168, 0.9593], ["Ta", 0.9872, 0.2902, 0.8847], ["Sc", 0.6715, 0.6228, 0.8746], ["Sc", 0.1496, 0.5428, 0.8444], ["O", 0.8539, 0.1213, 0.8632], ["O", 0.9869, 0.1908, 0.7499], ["Sc", 0.6675, 0.4412, 0.7471], ["O", 0.307, 0.9356, 0.8527], ["O", 0.3651, 0.3398, 0.9172], ["Sc", 0.1827, 0.1933, 0.9359], ["O", 0.87, 0.5051, 0.7503], ["O", 0.7521, 0.7266, 0.6958], ["O", 0.8386, 0.315, 0.7925], ["O", 0.9246, 0.5493, 0.691], ["O", 0.001, 0.0264, 0.638], ["O", 0.1564, 0.965, 0.9139], ["O", 0.5546, 0.5617, 0.8405], ["Ta", 0.5241, 0.3353, 0.9294], ["O", 0.2047, 0.6882, 0.8105], ["O", 0.1509, 0.7035, 0.7287], ["Ta", 0.4791, 0.6275, 0.9429], ["Sc", 0.5444, 0.1386, 0.72], ["Ta", 0.984, 0.2719, 0.7866], ["Sc", 0.5571, 0.9253, 0.6644], ["Ta", 0.285, 0.9886, 0.6625], ["O", 0.6277, 0.3491, 0.7077], ["Sc", 0.6722, 0.1357, 0.8678], ["O", 0.5256, 0.6582, 0.9047], ["O", 0.9072, 0.0473, 0.6897], ["O", 0.8626, 0.7153, 0.6405], ["Ta", 0.5886, 0.5877, 0.8011], ["O", 0.183, 0.8272, 0.6352], ["O", 0.686, 0.0277, 0.7944], ["Sc", 0.8347, 0.3565, 0.6649], ["O", 0.0758, 0.6672, 0.8659], ["O", 0.4593, 0.4593, 0.6428], ["O", 0.162, 0.8188, 0.9603], ["O", 0.0309, 0.5311, 0.9636], ["Sc", 0.5048, 0.3287, 0.6713], ["O", 0.5529, 0.2449, 0.763], ["O", 0.3366, 0.1602, 0.9588], ["Sc", 0.56, 0.8905, 0.7617], ["O", 0.8652, 0.2148, 0.6422], ["O", 0.4938, 0.0022, 0.9601], ["O", 0.0338, 0.9077, 0.8637]]}, "structure_after_r2scan": {"lattice_angstrom": [[9.567, 5.524, 0.0], [-9.567, 5.524, 0.0], [0.0, 0.0, 46.705]], "sites_fractional": [["Ga", 0.9982, 0.5013, 0.6007], ["Ga", 0.1688, 0.8331, 0.5967], ["Ga", 0.0012, 0.0042, 0.5992], ["Ga", 0.1688, 0.3408, 0.5987], ["Ga", 0.3342, 0.6658, 0.6021], ["Ga", 0.3309, 0.1665, 0.6004], ["Ga", 0.4952, 0.4961, 0.603], ["Ga", 0.6676, 0.839, 0.6026], ["Ga", 0.4961, 0.0037, 0.6004], ["Ga", 0.6651, 0.336, 0.6038], ["Ga", 0.835, 0.6724, 0.6015], ["Ga", 0.8358, 0.1723, 0.6023], ["N", 0.1681, 0.6632, 0.5865], ["N", 0.3328, 0.0035, 0.5853], ["N", 0.1681, 0.172, 0.5866], ["N", 0.3376, 0.5036, 0.5864], ["N", 0.4993, 0.8356, 0.5883], ["N", 0.5001, 0.3337, 0.5882], ["N", 0.6634, 0.6675, 0.5895], ["N", 0.8321, 0.0042, 0.5872], ["N", 0.6679, 0.1711, 0.5886], ["N", 0.8295, 0.5024, 0.5878], ["N", 0.0008, 0.8367, 0.5861], ["N", 0.9994, 0.3363, 0.5866], ["Ga", 0.1671, 0.6649, 0.545], ["Ga", 0.334, 0.0011, 0.5443], ["Ga", 0.1672, 0.1674, 0.545], ["Ga", 0.3347, 0.501, 0.5451], ["Ga", 0.4999, 0.8333, 0.546], ["Ga", 0.5007, 0.3338, 0.546], ["Ga", 0.6658, 0.6666, 0.5464], ["Ga", 0.8325, 0.0008, 0.5455], ["Ga", 0.6674, 0.168, 0.5462], ["Ga", 0.8322, 0.5, 0.5459], ["Ga", 0.9994, 0.8335, 0.5447], ["Ga", 0.9994, 0.3335, 0.5451], ["N", 0.0, 0.5, 0.5314], ["N", 0.1667, 0.8333, 0.5314], ["N", 0.0, 0.0, 0.5314], ["N", 0.1667, 0.3333, 0.5314], ["N", 0.3333, 0.6667, 0.5314], ["N", 0.3333, 0.1667, 0.5314], ["N", 0.5, 0.5, 0.5314], ["N", 0.6667, 0.8333, 0.5314], ["N", 0.5, 0.0, 0.5314], ["N", 0.6667, 0.3333, 0.5314], ["N", 0.8333, 0.6667, 0.5314], ["N", 0.8333, 0.1667, 0.5314], ["Ga", 0.0, 0.5, 0.4895], ["Ga", 0.1667, 0.8333, 0.4895], ["Ga", 0.0, 0.0, 0.4895], ["Ga", 0.1667, 0.3333, 0.4895], ["Ga", 0.3333, 0.6667, 0.4895], ["Ga", 0.3333, 0.1667, 0.4895], ["Ga", 0.5, 0.5, 0.4895], ["Ga", 0.6667, 0.8333, 0.4895], ["Ga", 0.5, 0.0, 0.4895], ["Ga", 0.6667, 0.3333, 0.4895], ["Ga", 0.8333, 0.6667, 0.4895], ["Ga", 0.8333, 0.1667, 0.4895], ["N", 0.1667, 0.6667, 0.4758], ["N", 0.3333, 1.0, 0.4758], ["N", 0.1667, 0.1667, 0.4758], ["N", 0.3333, 0.5, 0.4758], ["N", 0.5, 0.8333, 0.4758], ["N", 0.5, 0.3333, 0.4758], ["N", 0.6667, 0.6667, 0.4758], ["N", 0.8333, 1.0, 0.4758], ["N", 0.6667, 0.1667, 0.4758], ["N", 0.8333, 0.5, 0.4758], ["N", 0.0, 0.8333, 0.4758], ["N", 1.0, 0.3333, 0.4758], ["Ga", 0.1667, 0.6667, 0.4339], ["Ga", 0.3333, 1.0, 0.4339], ["Ga", 0.1667, 0.1667, 0.4339], ["Ga", 0.3333, 0.5, 0.4339], ["Ga", 0.5, 0.8333, 0.4339], ["Ga", 0.5, 0.3333, 0.4339], ["Ga", 0.6667, 0.6667, 0.4339], ["Ga", 0.8333, 1.0, 0.4339], ["Ga", 0.6667, 0.1667, 0.4339], ["Ga", 0.8333, 0.5, 0.4339], ["Ga", 0.0, 0.8333, 0.4339], ["Ga", 1.0, 0.3333, 0.4339], ["N", 0.0, 0.5, 0.4202], ["N", 0.1667, 0.8333, 0.4202], ["N", 0.0, 0.0, 0.4202], ["N", 0.1667, 0.3333, 0.4202], ["N", 0.3333, 0.6667, 0.4202], ["N", 0.3333, 0.1667, 0.4202], ["N", 0.5, 0.5, 0.4202], ["N", 0.6667, 0.8333, 0.4202], ["N", 0.5, 0.0, 0.4202], ["N", 0.6667, 0.3333, 0.4202], ["N", 0.8333, 0.6667, 0.4202], ["N", 0.8333, 0.1667, 0.4202], ["Ga", 0.0, 0.5, 0.3783], ["Ga", 0.1667, 0.8333, 0.3783], ["Ga", 0.0, 0.0, 0.3783], ["Ga", 0.1667, 0.3333, 0.3783], ["Ga", 0.3333, 0.6667, 0.3783], ["Ga", 0.3333, 0.1667, 0.3783], ["Ga", 0.5, 0.5, 0.3783], ["Ga", 0.6667, 0.8333, 0.3783], ["Ga", 0.5, 0.0, 0.3783], ["Ga", 0.6667, 0.3333, 0.3783], ["Ga", 0.8333, 0.6667, 0.3783], ["Ga", 0.8333, 0.1667, 0.3783], ["N", 0.1667, 0.6667, 0.3646], ["N", 0.3333, 1.0, 0.3646], ["N", 0.1667, 0.1667, 0.3646], ["N", 0.3333, 0.5, 0.3646], ["N", 0.5, 0.8333, 0.3646], ["N", 0.5, 0.3333, 0.3646], ["N", 0.6667, 0.6667, 0.3646], ["N", 0.8333, 1.0, 0.3646], ["N", 0.6667, 0.1667, 0.3646], ["N", 0.8333, 0.5, 0.3646], ["N", 0.0, 0.8333, 0.3646], ["N", 1.0, 0.3333, 0.3646], ["H", 0.3333, 1.0, 0.3428], ["H", 0.1667, 0.1667, 0.3428], ["H", 0.3333, 0.5, 0.3428], ["H", 0.5, 0.8333, 0.3428], ["H", 0.6667, 0.6667, 0.3428], ["H", 0.6667, 0.1667, 0.3428], ["H", 0.8333, 0.5, 0.3428], ["H", 0.0, 0.8333, 0.3428], ["H", 1.0, 0.3333, 0.3428], ["Ga", 0.998, 0.498, 0.001], ["Ga", 0.1661, 0.83, 0.0006], ["Ga", 0.0013, 0.9994, 0.0008], ["Ga", 0.1724, 0.3374, 0.9985], ["Ga", 0.3339, 0.6662, 0.9986], ["Ga", 0.3333, 0.1648, 0.9987], ["Ga", 0.5064, 0.4958, 0.0021], ["Ga", 0.6519, 0.8149, 0.9986], ["Ga", 0.5007, 0.0009, 0.9995], ["Ga", 0.6661, 0.3287, 0.9996], ["Ga", 0.836, 0.6666, 0.0029], ["Ga", 0.8315, 0.1607, 0.998], ["N", 0.1686, 0.6645, 0.0137], ["N", 0.3321, 0.9988, 0.0132], ["N", 0.1684, 0.1693, 0.0131], ["N", 0.3384, 0.5026, 0.0131], ["N", 0.4965, 0.8325, 0.0132], ["N", 0.4994, 0.3265, 0.0142], ["N", 0.668, 0.663, 0.0151], ["N", 0.8262, 0.9885, 0.0115], ["N", 0.6681, 0.165, 0.0137], ["N", 0.8308, 0.496, 0.014], ["N", 0.0042, 0.8349, 0.015], ["N", 0.0014, 0.3304, 0.0122], ["Ga", 0.1676, 0.6668, 0.0555], ["Ga", 0.3334, 0.0003, 0.0551], ["Ga", 0.1677, 0.1677, 0.0551], ["Ga", 0.3336, 0.5007, 0.0553], ["Ga", 0.4993, 0.8334, 0.0552], ["Ga", 0.4999, 0.3317, 0.0557], ["Ga", 0.6668, 0.6669, 0.0563], ["Ga", 0.8316, 0.9981, 0.0545], ["Ga", 0.6669, 0.1665, 0.0552], ["Ga", 0.8324, 0.4988, 0.0558], ["Ga", 0.0013, 0.8342, 0.0562], ["Ga", 0.0002, 0.3323, 0.0548], ["N", 0.0, 0.5, 0.0693], ["N", 0.1667, 0.8333, 0.0693], ["N", 0.0, 0.0, 0.0693], ["N", 0.1667, 0.3333, 0.0693], ["N", 0.3333, 0.6667, 0.0693], ["N", 0.3333, 0.1667, 0.0693], ["N", 0.5, 0.5, 0.0693], ["N", 0.6667, 0.8333, 0.0693], ["N", 0.5, 0.0, 0.0693], ["N", 0.6667, 0.3333, 0.0693], ["N", 0.8333, 0.6667, 0.0693], ["N", 0.8333, 0.1667, 0.0693], ["Ga", 0.0, 0.5, 0.1112], ["Ga", 0.1667, 0.8333, 0.1112], ["Ga", 0.0, 0.0, 0.1112], ["Ga", 0.1667, 0.3333, 0.1112], ["Ga", 0.3333, 0.6667, 0.1112], ["Ga", 0.3333, 0.1667, 0.1112], ["Ga", 0.5, 0.5, 0.1112], ["Ga", 0.6667, 0.8333, 0.1112], ["Ga", 0.5, 0.0, 0.1112], ["Ga", 0.6667, 0.3333, 0.1112], ["Ga", 0.8333, 0.6667, 0.1112], ["Ga", 0.8333, 0.1667, 0.1112], ["N", 0.1667, 0.6667, 0.1249], ["N", 0.3333, 1.0, 0.1249], ["N", 0.1667, 0.1667, 0.1249], ["N", 0.3333, 0.5, 0.1249], ["N", 0.5, 0.8333, 0.1249], ["N", 0.5, 0.3333, 0.1249], ["N", 0.6667, 0.6667, 0.1249], ["N", 0.8333, 1.0, 0.1249], ["N", 0.6667, 0.1667, 0.1249], ["N", 0.8333, 0.5, 0.1249], ["N", 0.0, 0.8333, 0.1249], ["N", 1.0, 0.3333, 0.1249], ["Ga", 0.1667, 0.6667, 0.1668], ["Ga", 0.3333, 1.0, 0.1668], ["Ga", 0.1667, 0.1667, 0.1668], ["Ga", 0.3333, 0.5, 0.1668], ["Ga", 0.5, 0.8333, 0.1668], ["Ga", 0.5, 0.3333, 0.1668], ["Ga", 0.6667, 0.6667, 0.1668], ["Ga", 0.8333, 1.0, 0.1668], ["Ga", 0.6667, 0.1667, 0.1668], ["Ga", 0.8333, 0.5, 0.1668], ["Ga", 0.0, 0.8333, 0.1668], ["Ga", 1.0, 0.3333, 0.1668], ["N", 0.0, 0.5, 0.1805], ["N", 0.1667, 0.8333, 0.1805], ["N", 0.0, 0.0, 0.1805], ["N", 0.1667, 0.3333, 0.1805], ["N", 0.3333, 0.6667, 0.1805], ["N", 0.3333, 0.1667, 0.1805], ["N", 0.5, 0.5, 0.1805], ["N", 0.6667, 0.8333, 0.1805], ["N", 0.5, 0.0, 0.1805], ["N", 0.6667, 0.3333, 0.1805], ["N", 0.8333, 0.6667, 0.1805], ["N", 0.8333, 0.1667, 0.1805], ["Ga", 0.0, 0.5, 0.2224], ["Ga", 0.1667, 0.8333, 0.2224], ["Ga", 0.0, 0.0, 0.2224], ["Ga", 0.1667, 0.3333, 0.2224], ["Ga", 0.3333, 0.6667, 0.2224], ["Ga", 0.3333, 0.1667, 0.2224], ["Ga", 0.5, 0.5, 0.2224], ["Ga", 0.6667, 0.8333, 0.2224], ["Ga", 0.5, 0.0, 0.2224], ["Ga", 0.6667, 0.3333, 0.2224], ["Ga", 0.8333, 0.6667, 0.2224], ["Ga", 0.8333, 0.1667, 0.2224], ["N", 0.1667, 0.6667, 0.2361], ["N", 0.3333, 1.0, 0.2361], ["N", 0.1667, 0.1667, 0.2361], ["N", 0.3333, 0.5, 0.2361], ["N", 0.5, 0.8333, 0.2361], ["N", 0.5, 0.3333, 0.2361], ["N", 0.6667, 0.6667, 0.2361], ["N", 0.8333, 1.0, 0.2361], ["N", 0.6667, 0.1667, 0.2361], ["N", 0.8333, 0.5, 0.2361], ["N", 0.0, 0.8333, 0.2361], ["N", 1.0, 0.3333, 0.2361], ["H", 0.3333, 1.0, 0.258], ["H", 0.1667, 0.1667, 0.258], ["H", 0.3333, 0.5, 0.258], ["H", 0.5, 0.8333, 0.258], ["H", 0.6667, 0.6667, 0.258], ["H", 0.6667, 0.1667, 0.258], ["H", 0.8333, 0.5, 0.258], ["H", 0.0, 0.8333, 0.258], ["H", 1.0, 0.3333, 0.258], ["O", 0.6576, 0.0828, 0.6934], ["Sc", 0.0123, 0.6939, 0.66], ["O", 0.6744, 0.1093, 0.7508], ["Sc", 0.9005, 0.9701, 0.884], ["O", 0.7068, 0.819, 0.8669], ["O", 0.1996, 0.2961, 0.6868], ["O", 0.0608, 0.4859, 0.9085], ["O", 0.936, 0.1128, 0.8118], ["O", 0.4091, 0.6761, 0.7444], ["O", 0.5989, 0.994, 0.9027], ["O", 0.1126, 0.4619, 0.752], ["O", 0.2865, 0.6299, 0.9549], ["O", 0.5629, 0.9407, 0.8469], ["O", 0.8479, 0.844, 0.9168], ["Sc", 0.3374, 0.9889, 0.9356], ["O", 0.0383, 0.011, 0.9614], ["O", 0.1242, 0.4127, 0.8073], ["Ta", 0.9975, 0.5128, 0.7248], ["O", 0.6859, 0.8707, 0.7346], ["Sc", 0.8033, 0.079, 0.7211], ["O", 0.9935, 0.6914, 0.9155], ["O", 0.4253, 0.9153, 0.736], ["O", 0.2653, 0.8085, 0.9099], ["O", 0.0243, 0.1678, 0.9072], ["O", 0.7927, 0.2817, 0.9006], ["Ta", 0.3679, 0.8344, 0.8254], ["Sc", 0.7444, 0.9411, 0.8252], ["O", 0.1739, 0.3628, 0.6382], ["O", 0.6988, 0.7729, 0.8017], ["Ta", 0.3324, 0.7458, 0.7139], ["O", 0.6845, 0.8675, 0.6424], ["O", 0.3971, 0.4932, 0.788], ["Sc", 0.1251, 0.3338, 0.7215], ["O", 0.5162, 0.4687, 0.9624], ["O", 0.4931, 0.1694, 0.9134], ["O", 0.855, 0.7073, 0.9649], ["Ta", 0.3222, 0.4874, 0.6654], ["O", 0.3426, 0.7022, 0.857], ["O", 0.1401, 0.3787, 0.8663], ["Sc", 0.6694, 0.1414, 0.9363], ["O", 0.7772, 0.5442, 0.8578], ["O", 0.6143, 0.5854, 0.7506], ["O", 0.3541, 0.6395, 0.6412], ["O", 0.6818, 0.481, 0.7961], ["O", 0.402, 0.1259, 0.6908], ["O", 0.6613, 0.3388, 0.6448], ["Ta", 0.1431, 0.8454, 0.8786], ["Sc", 0.2793, 0.5784, 0.7815], ["Sc", 0.7876, 0.428, 0.8255], ["O", 0.3443, 0.8567, 0.6817], ["O", 0.9761, 0.5094, 0.6396], ["Sc", 0.0216, 0.185, 0.6603], ["O", 0.4477, 0.7628, 0.7984], ["O", 0.4983, 0.7545, 0.6928], ["O", 0.3214, 0.1437, 0.6399], ["O", 0.5401, 0.7054, 0.9661], ["O", 0.9215, 0.4027, 0.8549], ["O", 0.8132, 0.1494, 0.9598], ["Sc", 0.8492, 0.8683, 0.6641], ["O", 0.1066, 0.8955, 0.6788], ["Ta", 0.5955, 0.6774, 0.717], ["O", 0.4719, 0.0021, 0.6393], ["Ta", 0.1307, 0.6375, 0.9346], ["Ta", 0.9792, 0.8377, 0.9398], ["O", 0.223, 0.3627, 0.9595], ["Ta", 0.6153, 0.1523, 0.7906], ["O", 0.9477, 0.3244, 0.7055], ["O", 0.6376, 0.2283, 0.8308], ["O", 0.6674, 0.476, 0.9083], ["O", 0.2282, 0.5417, 0.697], ["O", 0.4641, 0.5007, 0.6957], ["O", 0.436, 0.9993, 0.7996], ["Sc", 0.8737, 0.5047, 0.889], ["Sc", 0.5188, 0.8107, 0.8824], ["O", 0.6493, 0.3123, 0.9596], ["Ta", 0.978, 0.2896, 0.8861], ["Sc", 0.6499, 0.6081, 0.8748], ["Sc", 0.1404, 0.54, 0.8452], ["O", 0.8435, 0.1167, 0.8654], ["O", 0.9846, 0.1878, 0.7515], ["Sc", 0.6652, 0.4346, 0.7479], ["O", 0.289, 0.9258, 0.8526], ["O", 0.3739, 0.3613, 0.9189], ["Sc", 0.1867, 0.1933, 0.9353], ["O", 0.8675, 0.4982, 0.7502], ["O", 0.7487, 0.721, 0.6958], ["O", 0.832, 0.3062, 0.7937], ["O", 0.9218, 0.5405, 0.6908], ["O", 0.9968, 0.0235, 0.6381], ["O", 0.1583, 0.9775, 0.9147], ["O", 0.5419, 0.5491, 0.8401], ["Ta", 0.5307, 0.3374, 0.9318], ["O", 0.1973, 0.6822, 0.8111], ["O", 0.1478, 0.6991, 0.7268], ["Ta", 0.4148, 0.5515, 0.943], ["Sc", 0.542, 0.1312, 0.721], ["Ta", 0.9759, 0.2601, 0.7887], ["Sc", 0.5582, 0.9227, 0.665], ["Ta", 0.2856, 0.9836, 0.6627], ["O", 0.6273, 0.3446, 0.7082], ["Sc", 0.6592, 0.1281, 0.8692], ["O", 0.4891, 0.6345, 0.9076], ["O", 0.9022, 0.0405, 0.6899], ["O", 0.8646, 0.7133, 0.6405], ["Ta", 0.5807, 0.5791, 0.8008], ["O", 0.1838, 0.8217, 0.6353], ["O", 0.6777, 0.0179, 0.7959], ["Sc", 0.8342, 0.3535, 0.6649], ["O", 0.0625, 0.663, 0.865], ["O", 0.4582, 0.4534, 0.6427], ["O", 0.1612, 0.822, 0.9601], ["O", 0.0042, 0.5322, 0.9626], ["Sc", 0.5079, 0.3271, 0.6725], ["O", 0.55, 0.2357, 0.7631], ["O", 0.3388, 0.1641, 0.9583], ["Sc", 0.5559, 0.8825, 0.7627], ["O", 0.8634, 0.2109, 0.6419], ["O", 0.4922, 0.0026, 0.9603], ["O", 0.015, 0.8989, 0.866]]}, "definitions": "The barrier for holes is the channel's valence edge less the insulator's, and that for electrons is the insulator's conduction edge less the channel's. By our own rule, the glass's valence edge passes over one filled level for every 20 anions, which in oxides usually puts it 0.2 to 0.7 eV under the highest, and with nitrogen can put it further. Its conduction edge passes over up to as many empty levels that are spread over fewer than ten atoms.", "run_times": ["r²SCAN and HSE06 on the channel's crystal (4 atoms): 11 s on 16 vCPUs (Intel Xeon).", "melt, quench and vibrations of the glass with PET-MAD, 6 runs (104 atoms): 848 to 2,731 s each on 4 vCPUs (AMD EPYC, Intel Xeon).", "r²SCAN relaxation of the glass in the DFT code, 6 runs (104 atoms): 116 to 658 s each on 16 vCPUs (AMD EPYC, Intel Xeon).", "levels of the glass in the DFT code, once with HSE06 and twice with dielectric-dependent PBE0, 6 runs (104 atoms): 251 to 586 s each on 16 vCPUs (AMD EPYC, Intel Xeon).", "melt and quench of the insulator on the channel with PET-MAD, 10 runs (287 atoms): 589 to 1,990 s each on 16 vCPUs (AMD EPYC, Intel Xeon).", "r²SCAN relaxation of the stack in the DFT code, 10 runs (377 atoms): 336 to 905 s each on 16 vCPUs (AMD EPYC, Intel Xeon)."]}